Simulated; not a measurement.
{"formula": "BaCuB2O5", "space_group": "C2", "property": "the electronic and static permittivities, Born charges and optical vibrations at Γ", "method": {"name": "the dielectric response, starting from the crystal as relaxed in PBE+D3", "program": "our DFT code", "run_in": "PBE+D3", "as_run": ["Our DFT code calculated the response to a field and the vibrations at Γ by perturbation theory in PBE+D3, for the relaxed crystal, in its magnetic order."], "by_quantity": ["birefringence: PBE+D3, of the electrons alone, at long wavelengths; in size", "refractive index: PBE+D3, of the electrons alone, at long wavelengths"], "in_general": "Perturbation theory gives the electronic permittivity and, except in most magnets, the Born charges. Where it can't take the ground state's functional, another stands in. Harmonic vibrations give the ions' part. Against measurements, r²SCAN's electronic permittivity was typically 5% off (HSE06's 2%), at worst 31% high or 66% low, and the top frequency 3%. Across 120 crystals, r²SCAN's static permittivity was typically 4% off below 20, and 21% above. Our DFT code gives the electrons' response and force constants. A repeat uses VASP. Our own scripts take slopes where runs give only forces or Berry phases, impose symmetry and sum rules, find the modes, and apply Gonze and Lee's formulas.", "caveats": ["In our tests r²SCAN's ε∞ was 7% above measurement in GaAs, but 29% in Cu₂O, whose band edge has d states."]}, "notes": ["Our DFT code calculated the response to a field and the vibrations at Γ by perturbation theory in PBE+D3, for the relaxed crystal, in its magnetic order."], "caution": "Some of these results are doubtful; see the notes after them.", "values": {"electronic_permittivity": 4.04, "static_permittivity": 9.1, "refractive_index": 2.009, "birefringence": 0.537, "lowest_optical_vibration_at_Γ_in_cm⁻¹": 91, "highest_vibration_at_Γ_without_the_longitudinal_shift_in_cm⁻¹": 1314, "highest_vibration_at_Γ_with_the_longitudinal_shift_in_cm⁻¹": 1398}, "structure": {"cell": {"a": 6.469, "b": 9.193, "c": 4.029, "beta": 96.64}, "sites": [["Ba", "2a", 0, 0, 0], ["Cu", "2b", 0, 0.5888, 0.5], ["B", "4c", 0.1792, 0.3037, 0.4023], ["O", "2b", 0, 0.2337, 0.5], ["O", "4c", 0.1883, 0.7239, 0.7624], ["O", "4c", 0.218, 0.4477, 0.4676]], "relaxed_in": "PBE+D3", "starting_structure": "a measured one from the Crystallography Open Database"}, "notes_on_the_results": {"notes": ["Electronic permittivity ε∞, with the ions held: 5.00 along b, and from 2.89 to 4.22 in the plane of a and c, with a mean of 4.04. Well below the gap and above the vibrations, the mean gives a refractive index of 2.009, and the birefringence is 0.537. In PBE+D3, whose gaps are usually too narrow, the least direct gap is only 1.01 eV, so the index and the figures that follow from it may be too large. In our tests r²SCAN's ε∞ was 7% above measurement in GaAs, but 29% in Cu₂O, whose band edge has d states.", "Born charges in e, as means over directions: Ba +2.73 (principal values +2.50, +2.72 and +2.96), Cu +1.71 (principal values +0.76, +2.12 and +2.25), B +2.12 (principal values +0.39, +2.56 and +3.40), O1 −1.68 (principal values −2.77, −1.56 and −0.72), O2 −1.84 (principal values −3.00, −1.36 and −1.15), O3 −1.66 (principal values −2.41, −1.49 and −1.08).", "Static permittivity, with the ions free and the cell held: 11.5 along b, and from 6.80 to 8.96 in the plane of a and c, with a mean of 9.10. Of the 5.06 that the ions add to the mean, 1.32 comes from the vibration at 91 cm⁻¹ (kinetic energy 53% Ba, 25% Cu and 19% O), 0.57 from that at 125 cm⁻¹ (33% O, 31% Ba and 29% Cu) and 0.50 from that at 99 cm⁻¹ (49% Cu and 44% Ba). The polar vibrations' mean frequency, weighted by what each adds and taken over inverse squares, is 129 cm⁻¹.", "Optical vibrations at Γ, without the longitudinal shift, run from 91 to 1314 cm⁻¹, and number 24. The lowest one's kinetic energy is 53% Ba, 25% Cu and 19% O, and the highest one's 75% B and 25% O. With the field that a long polar wave brings, the highest frequency in any direction is 1398 cm⁻¹."], "on_the_method": {"caveats": ["In PBE+D3, whose gaps are usually too narrow, the least direct gap is only 1.01 eV, so the index and the figures that follow from it may be too large."]}}, "run_times": {"this_calculation": ["Our DFT code, PBE+D3 DFPT Γ-point phonons, permittivity and Born charges with their ground state (18 atoms, 96 k-points, 384-point k-mesh for the field's response in a reduced basis, spin-polarised): 25 min on 16 vCPUs (Intel Xeon)."]}}